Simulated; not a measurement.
{"formula": "FeNiB2", "space_group": "Amm2", "property": "orbital make-up of the electronic states", "method": {"name": "r²SCAN, with Löwdin's projections of the states", "program": "our DFT code", "known_error": "In our tests on 61 crystals, our DFT code and VASP agreed within 0.05 eV on a centre and 1 point on a share nine times in ten, but another choice of orbitals often changes a share by 10 to 60% of itself, and typically moves a centre by 0.1 eV, or by 0.3 for an early metal's d and 0.7 for a metal's p."}, "notes": ["Our DFT code projects the states on free atoms' orbitals, made orthogonal by Löwdin's method, and our own script averages over energy, so counts and shares are approximate.", "A shell's centre is the mean energy of the middle 80% of its filled states, over all its element's atoms, and its marks are the means around their 10% and 90% points. Its count includes its share of the bonds, so a formally empty shell has one too.", "Energies are from the Fermi level, and states are counted down to −12 eV, or −17 for B 2p. A shell may have gaps between its marks, so its centre is a mean and needn't be a level. Weight in a distant band can pull a mark far out, and the centre too.", "Densities of states are of both spins, and are converged to about 5%, except beside narrow peaks and in dips. Those at the Fermi level are averaged over about 0.1 eV, so beside a steep edge they take in its tail.", "The rest of the states lies in shells that aren't named, such as most elements' outer s, or in no orbital, as between the atoms. Most metals' empty p shells aren't projected on, so their neighbours' counts and shares take in part of that weight.", "The remaining notes are on the crystal's structure and ground state.", "r²SCAN can give a metal moments that are too large, or that the real one lacks, and can choose the wrong order."], "caution": "The crystal's structure or ground state is in some doubt; see the notes after the results.", "values": {"filled_shells": {"Fe 3d": {"electrons_per_atom": 6.8, "centre_eV": -2.96, "lower_mark_eV": -5.9, "upper_mark_eV": -0.9}, "Ni 3d": {"electrons_per_atom": 8.7, "centre_eV": -2.95, "lower_mark_eV": -5.4, "upper_mark_eV": -1.2}, "B 2p": {"electrons_per_atom": 2.7, "centre_eV": -5.79, "lower_mark_eV": -10.3, "upper_mark_eV": -2.2}}, "states_at_the_fermi_level_per_eV_per_atom": 0.28, "mean_states_per_eV_per_atom_in_ranges_from_the_fermi_level": {"−1.5 to 0 eV": 0.55, "−0.3 to 0 eV": 0.22, "0 to 0.3 eV": 0.31, "0 to 1.5 eV": 0.39}, "shares_at_the_fermi_level_percent": {"Fe 3d": 49, "Ni 3d": 26, "B 2p": 20, "the rest": 5}, "states_at_the_fermi_level_per_eV_per_atom_of_its_element": {"Fe 3d": 0.55, "Ni 3d": 0.29, "B 2p": 0.11}}, "structure": {"cell": {"a": 2.964, "b": 2.92, "c": 7.361}, "sites": [["Fe", "2a", 0, 0, 0], ["Ni", "2b", 0.5, 0, 0.2866], ["B", "2a", 0, 0, 0.7138], ["B", "2b", 0.5, 0, 0.5736]], "relaxed_in": "r²SCAN", "starting_structure": "a calculated one from the Open Quantum Materials Database"}, "ground_state": {"method": "r²SCAN", "program": "our DFT code", "energy_above_hull_meV_per_atom": 0, "magnetic_order": "antiferromagnetic"}, "notes_on_the_results": {"notes": ["Within 1.5 eV of the Fermi level the density of states, per eV and atom and averaged over about 0.1 eV, is highest (1.02) at the lower end of that range. Within 1.5 eV of the Fermi level it is lowest (0.21) at −0.20 eV.", "The remaining notes are on the crystal's structure and ground state.", "In its magnetic order, a distortion shifts atoms by up to 0.01 Å, which is averaged out in the structure that is given."]}, "run_times": {"this_property": ["Our DFT code, r²SCAN single point with density of states (16 atoms, 432 k-points, 2,244-point k-mesh for the density of states, spin-polarised): 2.0 min on 16 vCPUs (AMD EPYC)."]}}